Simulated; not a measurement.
{"formula": "Pa2O4S", "space_group": "R-3m", "property": "relaxed structure and formation energy", "method": {"name": "r²SCAN", "program": "dft", "known_error": "On compounds of Pa to Cm in our tests, with or without rVV10, it missed over 50 measured formation enthalpies by 0.07 to 0.08 eV per atom and 147 volumes by 2.2% on average. Its competing phases and elements may have used any of our builds. Put on one zero, their energies agreed within 0.13 meV per atom in nine of ten, but about one magnetic run in fifty ended in another state."}, "notes": ["A learned potential took the relaxation's first steps, and DFT finished it. No distortion of lower symmetry was looked for, except any that an order of spins or orbitals brings, so the crystal may be unstable against one.", "The values with spin–orbit coupling rest on a further run, with no atom moved. All the others leave it out. With Pa to Cm we haven't tested the coupling's effect on the formation energy against measurement, and it can differ much between functionals and between programs.", "The hull is built from a list of measured and predicted phases of these elements, in the same method. Most of those were relaxed by a learned potential and then loosely by DFT, which in a few left the potential's cell as it was.", "In our tests the cohesive energies of Th to Cm missed by up to 1 eV per atom.", "A label such as O1 counts that element's sites, in the structure's order.", "Few compounds of Pa have been made, so a missing competing phase is likelier than usual.", "Protactinium has no stable isotope, so this crystal is radioactive.", "Where empty 5f levels set the gap, that in r²SCAN can be far narrower than a hybrid functional's, and we haven't tested it against measurement.", "With spin–orbit coupling a gap in r²SCAN is usually too narrow, so it needn't be nearer the real one than the gap without."], "structure": {"cell": {"a": 3.856, "c": 22.373}, "sites": [["Pa", "6c", 0, 0, 0.2369], ["O", "6c", 0, 0, 0.1385], ["O", "6c", 0, 0, 0.4234], ["S", "3a", 0, 0, 0]], "relaxed_in": "r²SCAN", "before_relaxation": {"source": "a calculated one from the Alexandria database", "space_group": "R-3m", "cell": {"a": 3.868, "c": 22.481}, "sites": [["Pa", "6c", 0, 0, 0.2371], ["O", "6c", 0, 0, 0.1384], ["O", "6c", 0, 0, 0.4223], ["S", "3a", 0, 0, 0]]}}, "values": {"formation_energy_eV_per_atom": -3.443, "energy_above_hull_meV_per_atom": 17, "cohesive_energy_eV_per_atom": 7.31, "band_gap_eV": 1.48, "gap_is_direct": false, "least_direct_gap_eV": 1.71, "density_g_per_cm3": 9.65, "volume_Å3_per_atom": 13.72, "magnetic_order": "none", "formation_energy_with_spin_orbit_eV_per_atom": -3.467, "band_gap_with_spin_orbit_eV": 1.2, "least_direct_gap_with_spin_orbit_eV": 1.33, "dimensions_of_bonding": 3, "is_polar": false, "nearest_neighbours_Å": {"Pa–O": 2.2, "O–S": 3.0}, "neighbours": {"Pa": "7 O (1 at 2.20, 3 at 2.23 and 3 at 2.42 Å) and 3 S at 3.10 Å", "O1": "4 Pa (1 at 2.20 and 3 at 2.42 Å)", "O2": "3 Pa at 2.23 Å", "S": "6 O at 3.00 Å and 6 Pa at 3.10 Å"}, "shortest_distances_of_other_pairs_Å": {"Pa–Pa": 3.85}, "lowest_mixture_of_other_formulas": [{"formula": "Pa3O6S", "space_group": "P6_3/m", "share_of_atoms": 0.952, "formation_energy_eV_per_atom": -3.62, "structure_is_from": "our own calculations"}, {"formula": "S", "share_of_atoms": 0.048}], "energy_above_that_mixture_meV_per_atom": 4}, "notes_on_the_results": {"notes": ["Through its 7 O and 3 S, Pa shares faces with 6 Pa, edges with 6 Pa, and corners with 3 Pa.", "The formation energy is relative to tetragonal Pa, O₂ molecules and orthorhombic S₈.", "The crystal lies 17 meV per atom above another structure of this formula, one from our own calculations in space group Cmmm. That structure has a formation energy of −3.461 eV per atom and 17.9 Å³ per atom, and is listed with 7 atoms in its primitive cell. On its own mesh of k-points, that structure's gap is 2.0 eV in r²SCAN.", "No moments survive from a start with parallel spins.", "The band gap is indirect, from the zone-boundary point k = (0, 0, 1.5) to a point near k = (0.18, 0.18, 0). The least direct gap lies at Γ. Here k is in the reciprocal axes of the conventional cell."]}, "run_times": {"relaxation_and_ground_state": ["The learned potential PET-MAD, first guess at the structure, which DFT may not use (7 atoms): 11 s on 4 vCPUs (AMD EPYC).", "r²SCAN single point, 3 runs (7 atoms): from 5 s (64 k-points) to 12 s (100 k-points, spin-polarised) on 4 vCPUs (Intel Xeon), summing to 28 s.", "r²SCAN relaxation (7 atoms, 100 k-points, 7 steps): 10 s on 4 vCPUs (Intel Xeon).", "r²SCAN single point with band energies, 2 runs (7 atoms, 100 k-points): 7 s (bands at 18 k-points) and 10 s (bands at 81 k-points) on 4 vCPUs (Intel Xeon).", "r²SCAN+SOC single point with band energies (7 atoms, 64 k-points, bands at 11 k-points): 9 s on 4 vCPUs (Intel Xeon).", "r²SCAN+SOC single point with band energies (7 atoms, 64 k-points, with a search for the band edges over many further k-points): 6 s on 16 vCPUs (AMD EPYC).", "Together these used 6.6 vCPU-minutes."]}}